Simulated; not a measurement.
{"formula": "LuCo3", "space_group": "R-3m", "property": "relaxed structure and ground state", "method": {"name": "BLYP", "program": "dft", "in_general": "The crystal is relaxed with density functional theory in a plane-wave PAW code, using BLYP, a GGA functional, with spin. DFT starts from a learned potential's guess (PET-MAD or PET-OMat) where that lies near the starting structure, and from the starting structure too where the guess goes far. A few collinear magnetic orders are tried wherever a moment survives, and the relaxation keeps the starting symmetry unless such an order lowers it. All this is at 0 K, for perfectly ordered crystals, without zero-point energy, spin–orbit coupling, a Hubbard U or long-range dispersion forces."}, "values": {"volume_Å3_per_atom": 14.63, "density_g_per_cm3": 9.98, "formation_energy_eV_per_atom": -0.259, "band_gap_eV": 0.0, "magnetic_order": "ferromagnetic", "net_spin_moment_μB_per_formula_unit": 3.65, "largest_atomic_spin_moment_μB": 1.5}, "structure": {"cell": {"a": 4.991, "c": 24.406}, "sites": [["Lu", "3a", 0, 0, 0], ["Lu", "6c", 0, 0, 0.1395], ["Co", "3b", 0, 0, 0.5], ["Co", "6c", 0, 0, 0.3355], ["Co", "18h", 0.1641, 0.8359, 0.2512]], "relaxed_in": "BLYP", "starting_structure": "a calculated one from the Materials Project", "before_relaxation": {"space_group": "R-3m", "cell": {"a": 4.92, "c": 24.166}, "sites": [["Lu", "3a", 0, 0, 0], ["Lu", "6c", 0, 0, 0.1397], ["Co", "3b", 0, 0, 0.5], ["Co", "6c", 0, 0, 0.3346], ["Co", "18h", 0.1652, 0.8348, 0.2514]]}}, "notes_on_the_results": {"notes": ["Relaxed LuCo₃: space group R-3m, 12 atoms in the primitive cell, 14.63 Å³ per atom, 9.98 g/cm³", "Neighbours: Lu1 has 18 Co (6 at 2.88 and 12 at 3.20 Å) and 2 Lu at 3.40 Å. Lu2 has 12 Co (6 at 2.86, 3 at 2.96 and 3 at 3.07 Å) and 4 Lu (3 at 3.17 and 1 at 3.40 Å). Co1 has 6 Co at 2.53 Å and 6 Lu at 2.96 Å [icosahedron]. Co2 has 9 Co (3 at 2.44, 3 at 2.50 and 3 at 2.88 Å) and 3 Lu at 2.88 Å. Co3 has 7 Co at 2.44 to 2.53 Å and 5 Lu (2 at 2.86, 1 at 3.07 and 2 at 3.20 Å) [icosahedron].", "Formation energy: −0.259 eV per atom, from hcp Lu (space group P6_3/mmc) and ferromagnetic hcp Co (space group P6_3/mmc).", "Magnetism: ferromagnetic, with a net moment of 3.65 μB per formula unit (μ₀M = 0.726 T). The moments within atomic spheres, whose radii are about 0.4 of each atom's shortest bond and so grow with it, are Lu1 −0.13, Lu2 −0.16, Co1 1.30, Co2 1.50, Co3 1.35 μB.", "This is the lowest state found from 13 collinear starts. On the structure relaxed from parallel spins, rougher runs with fewer k-points give the states these energies in meV per Co, by the share of pairs that are opposed: parallel, 0; none of Co3–Co3 at 2.46 Å and all of Co2–Co3 at 2.50 Å, +44; 2/3 of Co3–Co3 at 2.46 Å and 2/3 of Co2–Co3 at 2.50 Å (0.7 to 1.2 μB on Co), +58. With each relaxed and with the full k-points, the best other state lies 41 meV per Co higher. The list leaves out the state without moments, which lies at +91.", "Band gap (BLYP): none, so it is a metal. The density of states at the Fermi level, averaged over about 0.1 eV, is 1.31 per eV per atom. Its spin polarisation is 73%, in favour of the minority spin."]}, "run_times": {"this_calculation": ["BLYP single point, 5 runs (12 atoms): from 14 s (64 k-points, spin-polarised) to 3.2 min (500 k-points, spin-polarised) on 4 vCPUs (Intel Xeon), summing to 5.3 min.", "BLYP single point, 3 runs (24 atoms, spin-polarised): from 21 s (256 k-points) to 24 s (128 k-points, light settings) on 16 vCPUs, summing to 67 s.", "BLYP relaxation, 3 runs (spin-polarised): from 20 s (12 atoms, 256 k-points, 6 steps) to 26 s (24 atoms, 128 k-points, 5 steps) on 16 vCPUs, summing to 66 s.", "BLYP single point, with its SCF unconverged, 7 runs (spin-polarised, light settings): from 5.7 min (24 atoms, 98 k-points) to 14 min (12 atoms, 196 k-points) on 4 vCPUs (Intel Xeon), summing to 56 min.", "BLYP single point, 7 runs (spin-polarised, light settings): from 93 s (12 atoms, 196 k-points) to 4.9 min (24 atoms, 98 k-points) on 16 vCPUs, summing to 18 min.", "BLYP single point, 3 runs (spin-polarised, light settings): from 1.9 min (24 atoms, 98 k-points) to 12 min (12 atoms, 196 k-points) on 4 vCPUs (Intel Xeon), summing to 18 min.", "BLYP single point with band energies (12 atoms, 500 k-points, bands at 150 k-points, spin-polarised): 25 s on 16 vCPUs (Intel Xeon).", "Together these used 11 vCPU-hours."]}}